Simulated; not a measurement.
{"formula": "NiB", "space_group": "P2_12_12_1", "property": "optical response and colour of a metal", "method": {"name": "r²SCAN", "program": "dft", "known_error": "In our tests on 21 metals, its reflectance near 633 nm missed the measured one by 4 percentage points in the median, but by 19 to 28 in copper, TiN and AuAl₂, and in an earlier test by 38 in VN."}, "notes": ["The spectrum is that of independent particles, without local fields or spin–orbit coupling. The free electrons' damping isn't calculated, but taken as 0.1 eV. The transitions between bands are smeared by 0.1 eV, and their lifetimes, which would smooth peaks and dips, are left out.", "A reflectance is a flat surface's at normal incidence, and the colour is that of its mirror reflection in daylight. They and ε are means over polarisations. The film is free-standing and has that mean ε, and the sunlight is AM1.5G. The sphere is far smaller than the wavelength, and a value for a range is a mean over photon energy.", "The lowest plasmon is taken as the first energy at which ε₁ rises through zero with an ε₂ under 2, or under 5 if that zero is sharp. The strongest peak of energy loss can lie far higher. Over 8 eV ε₁ often grazes zero, so the plasmon can be many eV wide, and another zero could have counted. Its energy hasn't been tested against measurement."], "caution": "The crystal's structure or ground state is in some doubt; see the notes after the results.", "values": {"unscreened_plasma_energy_of_free_electrons_eV": 3.34, "least_unscreened_plasma_energy_over_polarisations_eV": 2.84, "polarisation_of_plasmon_and_onset": "along a", "lowest_plasmon_eV": 23.11, "interband_onset_eV": null, "reflectance_percent": {"450 nm": 47, "550 nm": 52, "633 nm": 52, "650 nm": 53}, "permittivity_at_633_nm": {"ε1": -0.04, "ε2": 18}, "interband_ε2": {"0.5 eV": 99, "0.75 eV": 51, "1 eV": 35, "1.25 eV": 29, "1.5 eV": 23, "2 eV": 18, "3 eV": 11, "5 eV": 7.6}, "plasmonic_quality_−ε1/ε2_at_633_nm": 0.0, "colour_CIELAB": {"L*": 77, "a*": -1, "b*": 4, "C*": 4}, "sunlight_absorbed_by_an_opaque_piece_percent": 42, "daylight_through_a_10_nm_film_percent": 26, "width_of_hyperbolic_range_eV": 0.0, "absorption_of_a_small_sphere_in_water_um2_per_um3": {"400 to 700 nm": 18, "700 to 1350 nm": 5.6}, "mean_interband_ε2_from_800_to_2500_nm": 42}, "structure": {"cell": {"a": 4.024, "b": 4.132, "c": 7.556}, "sites": [["Ni", "4a", 0.1173, 0.0713, 0.484], ["Ni", "4a", 0.1459, 0.6172, 0.6928], ["B", "4a", 0.1106, 0.5846, 0.4178], ["B", "4a", 0.148, 0.8512, 0.2265]], "relaxed_in": "r²SCAN", "starting_structure": "a calculated one from the Alexandria database"}, "ground_state": {"method": "r²SCAN", "program": "dft", "energy_above_hull_meV_per_atom": 108, "magnetic_order": "none"}, "notes_on_the_results": {"notes": ["The free electrons' plasma energy is 3.34 eV (3.7 along a, 3.4 along b and 2.8 along c). The plasmon is given for light polarised along a, where the crystal conducts best. That polarisation's ε₁ first rises through zero at 1.83 eV, but with an ε₂ of 20 that is too damped to count as a plasmon. The lowest zero that is sharp, or has little loss, is the plasmon at 23.11 eV.", "For light polarised along a, the ε₂ of the transitions between bands is already over 1 at 0.3 eV, the lowest energy that is looked at, so no onset is given. A clear window, in which it stays under 1 just above the plasmon, is looked for only where the plasmon lies under 5 eV.", "At 633 nm, by axis, ε is 1.4 + 20i along a, 0.04 + 15i along b and −1.6 + 18i along c. Depending on the polarisation, it reflects 53% along a, 49% along b and 54% along c, a contrast of 5 points.", "The absorption of a small sphere of it in water has no strong, clear peak between 0.5 and 5 eV, but rises to 43 μm² per μm³ by 5 eV. The sphere's plasmon needs ε₁ near −3.5 and a small ε₂.", "From 6.93 eV to 8 eV, the highest that is looked at, ε₁ is negative for one polarisation and positive for another, and that is the widest of several such stretches. But to count as hyperbolic it has to be larger in size than ε₂ in both, and no such range is 0.05 eV wide. Within that stretch it comes nearest at 7.86 eV, where ε is −0.87 + 6.8i along a, −1.8 + 8.1i along b and 1.5 + 6.6i along c.", "The remaining notes are on the crystal's structure and ground state.", "Another structure of this formula, a measured one (COD 9008947) in space group Cmcm, lies 106 meV per atom below the crystal."]}, "run_times": {"this_property": ["r²SCAN single point with independent-particle optics (16 atoms, 486 k-points, 175 bands, k·p interpolation between the k-points): 2.1 min on 4 vCPUs (AMD EPYC)."]}}